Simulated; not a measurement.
{"formula": "Li2CaOsO6", "space_group": "P2_1/c", "property": "spin–orbit splittings at the band edges", "method": {"name": "r²SCAN with spin–orbit coupling", "program": "dft", "known_error": "In our tests on 11 semiconductors with no atom heavier than tellurium, r²SCAN's split-off energies were typically 5% under the measured ones (in Carrier and Wei, arXiv:cond-mat/0403409), while its gaps are usually too narrow, and its spin splittings have had only one test against measurement (Sakano et al., arXiv:1205.3005)."}, "notes": ["The bands, and so the gap, were made self-consistent with spin–orbit coupling, with no atom moved.", "The crystal has an inversion, which with time reversal keeps every level twofold, so no band's spins are split.", "Coordinates of k are in the reciprocal axes of the conventional cell.", "The remaining notes are on the crystal's structure and ground state.", "The gap in r²SCAN is typically 20 to 30% too narrow, by our tests."], "structure": {"cell": {"a": 5.275, "b": 5.415, "c": 9.309, "beta": 123.87}, "sites": [["Li", "4e", 0.2018, 0.0242, 0.7304], ["Ca", "2a", 0, 0, 0], ["Os", "2d", 0.5, 0, 0.5], ["O", "4e", 0.1631, 0.0999, 0.2829], ["O", "4e", 0.2422, 0.6369, 0.0514], ["O", "4e", 0.4788, 0.2061, 0.0906]], "relaxed_in": "r²SCAN", "starting_structure": "a calculated one from the Alexandria database"}, "values": {"r²SCAN_gap_without_the_coupling_eV": 1.21, "r²SCAN_gap_with_the_coupling_eV": 1.11, "valence_top_at": "near k = (0.33, 0.33, 0.08)", "conduction_bottom_at": "Γ", "valence_spin_splitting_meV": 0, "valence_spin_splitting_coefficient_α_eV_Å": 0, "conduction_spin_splitting_meV": 0, "conduction_spin_splitting_coefficient_α_eV_Å": 0}, "ground_state": {"method": "r²SCAN", "program": "dft", "energy_above_hull_meV_per_atom": 44, "magnetic_order": "none"}, "notes_on_the_results": {"notes": ["Without the coupling, neither edge is a threefold level that lies clear of the other bands, so no split-off energy is given."]}, "run_times": {"this_property": ["r²SCAN+SOC single point with band energies (20 atoms, 48 k-points, with a search for the band edges over many further k-points): 20 s on 16 vCPUs (Intel Xeon)."]}}